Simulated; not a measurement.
{"molecule": "RuCl(CO)", "what": "The cross section and rate for the ionisation of carbonylchlororuthenium by electrons, with its polarisability, in the gas", "formula": "CClORu", "ligands": {"CO": "carbonyl"}, "about": "Each species is calculated as one molecule in vacuum, in its lowest form found. Molecules are chosen to fill series, and some have never been made.", "series": ["The ions of MCl(CO), in the gas", "The ions of Ru(CO)X, in the gas", "The ions of RuClₙ(CO), in the gas", "The ions of RuCl(CO)ₙ, in the gas"], "method": {"structure": "The lowest form found of the neutral, a quartet, from starts that the learned potential OrbMol-v2 proposed. It was relaxed in ωB97X-D3(BJ), in PySCF.", "cross_section": "The binary-encounter-Bethe (BEB) model of Kim and Rudd (Phys. Rev. A 50, 3954), a formula with no fitted constant, on the binding and kinetic energies of Hartree–Fock orbitals from PySCF 2.15.1. Those are in def2-TZVP. The level with the largest share (97%) of the orbital that ωB97X-D3(BJ)'s ion lacks is moved to ωB97M-V's vertical ionisation energy, as is any that lies above that, and the others keep Hartree–Fock's energies, which are often too deep. The rates depend strongly on those levels, so they're rougher than the peak. It's the total over all the ions that a collision gives, but leaves out excitation followed by autoionisation. Orbitals of like energies are listed together. Atoms beyond Ne have that basis uncontracted, and SBKJC core potentials, after Huo and Kim (Chem. Phys. Lett. 319, 576). Ionisation from those cores is left out.", "on_G₀W₀'s_levels": "The same sum, on ωB97X-D3(BJ)'s orbitals in that basis, with their binding energies from PySCF's G₀W₀ (density-fitted, by analytic continuation), and with no level moved. Each estimates a band of the photoelectron spectrum, without spin–orbit coupling, though beyond about 20 eV a real band often breaks up into satellites. Levels that DFT puts deeper than 40 eV only keep DFT's energies, and are marked so. A level's make-up is Löwdin's, in the free atoms' orbitals. Each spin has levels of its own, which only roughly stand for the ion's multiplets.", "dipole_and_polarisability": "ωB97M-V without its VV10 term, in PySCF, with all electrons in x2c-TZVPPall and diffuse functions. The polarisability is the electronic part alone, from the dipole in small static fields."}, "checks_against_measurements": ["On 1 measured peak cross section of a transition metal's compound, BEB on Hartree–Fock's levels is off by 0.30 Å² (2.0%), but that is too few to judge. BEB on G₀W₀'s levels is off by 9.7%.", "The rates, and the cross sections away from the peak, aren't checked.", "On 23 measured first photoelectron bands of transition metals' compounds (mostly closed shells), G₀W₀ is off by a mean of 0.25 eV (2.6%) and at most 0.7 eV, which passes the limit of 5% that was set beforehand. Their deeper levels aren't checked.", "On 16 measured polarisabilities (of hydrides, halides, three metallocenes and OsO4), ωB97M-V is off by a mean of 0.31 Å³ (3.6%), which passes the limit of 6% that was set beforehand, as do its trends. It had no case like this one, so this counts as unchecked."], "doubts": ["Some of these results are doubtful; see the notes after them."], "vertical_ionisation_energy_eV": {"ωB97M-V": 9.38, "PBE0-D3(BJ)": 9.31, "r²SCAN-D4": 9.29, "B2GP-PLYP-D3(BJ)": 9.4, "CCSD(T)": 9.39}, "Hartree–Fock_orbitals_[binding_eV,kinetic_eV,electrons]": [[9.9, 44.6, 2, "moved to the ionisation energy"], [10.5, 30.6, 1], [10.5, 33.0, 2], [12.1, 26.1, 1], [12.2, 39.7, 2], [12.8, 40.1, 1], [13.9, 59.7, 2], [15.0, 70.8, 2], [17.9, 51.5, 2], [18.3, 52.1, 3], [18.9, 53.2, 1], [22.6, 68.7, 2], [27.4, 15.2, 2], [41.7, 77.8, 2], [57.7, 60.9, 2], [59.2, 59.2, 1], [63.5, 60.0, 1], [64.8, 59.7, 2], [86.2, 37.4, 1], [91.2, 37.1, 1], [310.3, 436.2, 2], [562.7, 794.4, 2]], "BEB_cross_section_Å²": {"10 eV": 0.0756, "12 eV": 0.594, "15 eV": 1.92, "20 eV": 4.15, "30 eV": 7.41, "50 eV": 10.1, "70 eV": 10.8, "100 eV": 10.6, "200 eV": 8.69, "500 eV": 5.24, "1000 eV": 3.22}, "its_peak": {"eV": 78, "Å²": 10.8}, "BEB_rate_coefficient_for_Maxwellian_electrons_m³_per_s": {"kT = 2 eV": {"value": 3.2e-16, "with_the_methods'_highest_and_lowest_ionisation_energies": [3.2e-16, 3.3e-16]}, "kT = 3 eV": {"value": 2.5e-15, "with_the_methods'_highest_and_lowest_ionisation_energies": [2.5e-15, 2.5e-15]}, "kT = 5 eV": {"value": 1.5e-14, "with_the_methods'_highest_and_lowest_ionisation_energies": [1.5e-14, 1.6e-14]}, "kT = 10 eV": {"value": 7.6e-14, "with_the_methods'_highest_and_lowest_ionisation_energies": [7.6e-14, 7.7e-14]}}, "on_G₀W₀'s_levels": {"G₀W₀_levels_[binding_eV,kinetic_eV,electrons,make-up]": [[9.3, 46.0, 2, "49% Cl 3p, 40% Ru 4d"], [9.8, 40.2, 1, "39% Ru 4d, 29% Ru 5s"], [9.9, 36.9, 2, "73% Cl 3p, 20% Ru 4d"], [11.2, 39.6, 2, "50% Cl 3p, 44% Ru 4d"], [11.4, 29.6, 1, "80% Cl 3p"], [11.8, 35.4, 1, "63% Cl 3p"], [11.9, 56.0, 2, "76% Ru 4d"], [12.3, 65.9, 2, "92% Ru 4d"], [16.6, 52.9, 5, "56% O 2p, 29% C 2p"], [16.7, 55.6, 1, "28% O 2p, 23% Ru 4d"], [19.7, 67.5, 2, "45% O 2p, 24% C 2s"], [23.3, 15.4, 2, "92% Cl 3s"], [35.5, 78.9, 2, "57% O 2s"], [53.2, 60.6, 3, "99% Ru 4p", "DFT's"], [55.8, 60.4, 3, "99% Ru 4p", "DFT's"], [76.9, 37.5, 1, "98% Ru 4s", "DFT's"], [79.2, 37.5, 1, "98% Ru 4s", "DFT's"], [283.6, 435.4, 2, "99% C 1s", "DFT's"], [525.9, 793.7, 2, "100% O 1s", "DFT's"]], "BEB_cross_section_Å²": {"10 eV": 0.103, "12 eV": 0.843, "15 eV": 2.59, "20 eV": 5.22, "30 eV": 8.9, "50 eV": 11.8, "70 eV": 12.5, "100 eV": 12.2, "200 eV": 9.87, "500 eV": 5.9, "1000 eV": 3.61}, "its_peak": {"eV": 76, "Å²": 12.5}, "BEB_rate_coefficient_for_Maxwellian_electrons_m³_per_s": {"kT = 2 eV": 4.4e-16, "kT = 3 eV": 3.3e-15, "kT = 5 eV": 2e-14, "kT = 10 eV": 9.3e-14}, "agreement": "Its first level, at 9.32 eV, is 1% below ωB97M-V's vertical ionisation energy without its spin–orbit shift. Its peak is 15% above that on Hartree–Fock's levels, and its rate at kT = 3 eV is 32% above theirs."}, "in_ωB97M-V": {"dipole_moment_D": 3.46, "mean_polarisability_Å³": 10.3}, "atoms_in_ωB97X-D3(BJ)_Å": "Ru 0.000 0.000 0.000; Cl 1.471 -1.579 0.814; C -1.227 1.310 -0.664; O -1.958 2.089 -1.056", "notes_on_the_results": {"doubts": ["The doublet of RuCl(CO) lies too close to its quartet to be sure of its spin."]}, "run_times": ["ωB97X-D3(BJ) relaxations of a neutral species, with its vibrations, and its single points in four functionals and with spin–orbit coupling, and its ions at that structure, its Hartree–Fock orbitals and its dipole in small fields, in PySCF (4 atoms): 1,563 s on 4 vCPUs (AMD EPYC).", "ωB97X-D3(BJ) single points of a neutral and its cation, with the neutral's Hartree–Fock orbitals and G0W0 levels, in PySCF (4 atoms): 75 s on 4 vCPUs (Intel Xeon)."]}